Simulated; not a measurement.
{"series": "Si on P in BP", "what_changes": "the dopant's concentration, and with it the shape of its ordered array", "about": "These values are gathered from the members' own records, and the series may have further members that aren't given here. A pair of members is compared in the methods that have both. The methods disagree on it if two put it in opposite orders, each by more than any stated margin, and it's otherwise too close to tell if one is within that margin. Signs are counted likewise. A percentage is null where the mean size is within the margin. Agreement between methods doesn't show that they're right.", "quantities": [{"quantity": "free electrons for each dopant, with holes negative", "methods_and_checks": ["Plane-wave PAW calculations in VASP 6.6.1 (our patched build) of ordered supercells with the undoped lattice, on r²SCAN's structures (with rVV10 in a layered host), with no spin–orbit coupling. Our own script unfolds their bands onto the host's."], "members": [{"member": "1.56% of the P sites (6.7×10²⁰ cm⁻³)", "HSE06": -1.0, "r²SCAN": -1.0, "TASK": -1.0, "LAK": -1.0}, {"member": "3.12% of the P sites (1.3×10²¹ cm⁻³)", "HSE06": -1.0, "r²SCAN": -1.0, "TASK": -1.0, "LAK": -1.0}, {"member": "6.25% of the P sites (2.7×10²¹ cm⁻³)", "note": "In HSE06, r²SCAN, TASK and LAK its effect on the Fermi level is uncertain.", "HSE06": -1.0, "r²SCAN": -1.0, "TASK": -1.0, "LAK": -1.0}], "agreement": {"margin": 0.15, "all methods": {"on_each_member's_sign": {"agree": 3, "disagree": 0}, "on_each_pair's_order": {"agree": 0, "disagree": 0, "too_close_to_tell": 3}}, "r²SCAN against HSE06": {"on_each_member's_sign": {"agree": 3, "disagree": 0}, "on_each_pair's_order": {"agree": 0, "disagree": 0, "too_close_to_tell": 3}, "mean_difference": 0.0, "mean_absolute_difference_as_percent_of_the_mean_size": 0.0, "mean_absolute_difference_in_changes_between_members_as_percent_of_their_mean_size": null}, "TASK against HSE06": {"on_each_member's_sign": {"agree": 3, "disagree": 0}, "on_each_pair's_order": {"agree": 0, "disagree": 0, "too_close_to_tell": 3}, "mean_difference": 0.0, "mean_absolute_difference_as_percent_of_the_mean_size": 0.0, "mean_absolute_difference_in_changes_between_members_as_percent_of_their_mean_size": null}, "LAK against HSE06": {"on_each_member's_sign": {"agree": 3, "disagree": 0}, "on_each_pair's_order": {"agree": 0, "disagree": 0, "too_close_to_tell": 3}, "mean_difference": 0.0, "mean_absolute_difference_as_percent_of_the_mean_size": 0.0, "mean_absolute_difference_in_changes_between_members_as_percent_of_their_mean_size": null}}}, {"quantity": "the change in the gap between the host's band edges, at the undoped lattice, in eV", "methods_and_checks": ["Plane-wave PAW calculations in VASP 6.6.1 (our patched build) of ordered supercells with the undoped lattice, on r²SCAN's structures (with rVV10 in a layered host), with no spin–orbit coupling. Our own script unfolds their bands onto the host's. None of these functionals has the carriers' dynamical screening, which narrows a real doped crystal's gap, and only the hybrid has part of their exchange. The gap's narrowing by carriers missed our check: for Si in β-Ga₂O₃ and Zn in GaAs, HSE06 gave only about 12% of that inferred from measurements, and the meta-GGAs about 5%. For 11 isovalent dopants in tetrahedral hosts and In₂O₃, HSE06's change of gap, with the lattice free, always had the measured sign, and a median error of 0.02 eV, or 18% (15 to 34% in the meta-GGAs). It missed our check on the differences between one host's dopants. The array's shape matters. For 147 dopants in two shapes of cell, scaled to one concentration, r²SCAN's change of gap differed by a median of 0.012 eV (28% of it), and for one in ten by over 0.04 eV, or more than its own size. The edges are the host's own, at Γ and at 0.82 of the way from Γ to X, and each is the mean of any states that the dopant splits, at one k-point of the cell. Its own states, a split-off one or another valley may lie further into the gap."], "members": [{"member": "1.56% of the P sites (6.7×10²⁰ cm⁻³)", "HSE06": -0.102, "r²SCAN": -0.071, "TASK": -0.07, "LAK": -0.077}, {"member": "3.12% of the P sites (1.3×10²¹ cm⁻³)", "HSE06": -0.132, "r²SCAN": -0.09, "TASK": -0.091, "LAK": -0.098}, {"member": "6.25% of the P sites (2.7×10²¹ cm⁻³)", "note": "In HSE06, r²SCAN, TASK and LAK its effect on the Fermi level is uncertain.", "HSE06": -0.23, "r²SCAN": -0.13, "TASK": -0.137, "LAK": -0.141}], "agreement": {"margin": 0.01, "all methods": {"on_each_member's_sign": {"agree": 3, "disagree": 0}, "on_each_pair's_order": {"agree": 3, "disagree": 0}}, "r²SCAN against HSE06": {"on_each_member's_sign": {"agree": 3, "disagree": 0}, "on_each_pair's_order": {"agree": 3, "disagree": 0}, "mean_difference": 0.0577, "mean_absolute_difference_as_percent_of_the_mean_size": 37.3, "mean_absolute_difference_in_changes_between_members_as_percent_of_their_mean_size": 53.9}, "TASK against HSE06": {"on_each_member's_sign": {"agree": 3, "disagree": 0}, "on_each_pair's_order": {"agree": 3, "disagree": 0}, "mean_difference": 0.0553, "mean_absolute_difference_as_percent_of_the_mean_size": 35.8, "mean_absolute_difference_in_changes_between_members_as_percent_of_their_mean_size": 47.7}, "LAK against HSE06": {"on_each_member's_sign": {"agree": 3, "disagree": 0}, "on_each_pair's_order": {"agree": 3, "disagree": 0}, "mean_difference": 0.0493, "mean_absolute_difference_as_percent_of_the_mean_size": 31.9, "mean_absolute_difference_in_changes_between_members_as_percent_of_their_mean_size": 50.0}}}, {"quantity": "the change in the gap once the lattice is free, in eV", "methods_and_checks": ["Plane-wave PAW calculations in VASP 6.6.1 (our patched build) of ordered supercells with the undoped lattice, on r²SCAN's structures (with rVV10 in a layered host), with no spin–orbit coupling. Our own script unfolds their bands onto the host's. None of these functionals has the carriers' dynamical screening, which narrows a real doped crystal's gap, and only the hybrid has part of their exchange. The gap's narrowing by carriers missed our check: for Si in β-Ga₂O₃ and Zn in GaAs, HSE06 gave only about 12% of that inferred from measurements, and the meta-GGAs about 5%. For 11 isovalent dopants in tetrahedral hosts and In₂O₃, HSE06's change of gap, with the lattice free, always had the measured sign, and a median error of 0.02 eV, or 18% (15 to 34% in the meta-GGAs). It missed our check on the differences between one host's dopants. The array's shape matters. For 147 dopants in two shapes of cell, scaled to one concentration, r²SCAN's change of gap differed by a median of 0.012 eV (28% of it), and for one in ten by over 0.04 eV, or more than its own size. The edges are the host's own, at Γ and at 0.82 of the way from Γ to X, and each is the mean of any states that the dopant splits, at one k-point of the cell. Its own states, a split-off one or another valley may lie further into the gap. To that is added the undoped host's change of gap, in r²SCAN, under the strain that would free the doped cell."], "members": [{"member": "1.56% of the P sites (6.7×10²⁰ cm⁻³)", "HSE06": -0.1, "r²SCAN": -0.069, "TASK": -0.068, "LAK": -0.076}, {"member": "3.12% of the P sites (1.3×10²¹ cm⁻³)", "HSE06": -0.129, "r²SCAN": -0.087, "TASK": -0.089, "LAK": -0.095}, {"member": "6.25% of the P sites (2.7×10²¹ cm⁻³)", "note": "In HSE06, r²SCAN, TASK and LAK its effect on the Fermi level is uncertain.", "HSE06": -0.224, "r²SCAN": -0.124, "TASK": -0.131, "LAK": -0.135}], "agreement": {"margin": 0.01, "all methods": {"on_each_member's_sign": {"agree": 3, "disagree": 0}, "on_each_pair's_order": {"agree": 3, "disagree": 0}}, "r²SCAN against HSE06": {"on_each_member's_sign": {"agree": 3, "disagree": 0}, "on_each_pair's_order": {"agree": 3, "disagree": 0}, "mean_difference": 0.0577, "mean_absolute_difference_as_percent_of_the_mean_size": 38.2, "mean_absolute_difference_in_changes_between_members_as_percent_of_their_mean_size": 55.6}, "TASK against HSE06": {"on_each_member's_sign": {"agree": 3, "disagree": 0}, "on_each_pair's_order": {"agree": 3, "disagree": 0}, "mean_difference": 0.055, "mean_absolute_difference_as_percent_of_the_mean_size": 36.4, "mean_absolute_difference_in_changes_between_members_as_percent_of_their_mean_size": 49.2}, "LAK against HSE06": {"on_each_member's_sign": {"agree": 3, "disagree": 0}, "on_each_pair's_order": {"agree": 3, "disagree": 0}, "mean_difference": 0.049, "mean_absolute_difference_as_percent_of_the_mean_size": 32.5, "mean_absolute_difference_in_changes_between_members_as_percent_of_their_mean_size": 52.4}}}, {"quantity": "the Fermi level's depth into the valence band, in eV", "methods_and_checks": ["Plane-wave PAW calculations in VASP 6.6.1 (our patched build) of ordered supercells with the undoped lattice, on r²SCAN's structures (with rVV10 in a layered host), with no spin–orbit coupling. Our own script unfolds their bands onto the host's. The rise of the absorption edge, or of the Fermi level over the valence edge, missed our check: for 10 donors in oxides and GaN, HSE06's was always above the measured one, by a median of 0.24 eV, or 82%, and the meta-GGAs' by 0.23 to 0.29 eV. It had the right order in 39 of the 41 pairs of one lab's samples that differ by over 0.05 eV. Between two shapes of cell, for 120 donors and acceptors in r²SCAN, the dopant's effect on the Fermi level differed by a median of 0.006 eV (2% of its depth), and for one in ten by over 0.04 eV (9%). Its effect on the mass differed by under 4% of the mass for nine in ten."], "members": [{"member": "1.56% of the P sites (6.7×10²⁰ cm⁻³)", "HSE06": 0.222, "r²SCAN": 0.217, "TASK": 0.248, "LAK": 0.217}, {"member": "3.12% of the P sites (1.3×10²¹ cm⁻³)", "HSE06": 0.341, "r²SCAN": 0.334, "TASK": 0.381, "LAK": 0.334}, {"member": "6.25% of the P sites (2.7×10²¹ cm⁻³)", "note": "In HSE06, r²SCAN, TASK and LAK its effect on the Fermi level is uncertain.", "HSE06": 0.511, "r²SCAN": 0.492, "TASK": 0.561, "LAK": 0.492}], "agreement": {"margin": 0.03, "all methods": {"on_each_member's_sign": {"agree": 3, "disagree": 0}, "on_each_pair's_order": {"agree": 3, "disagree": 0}}, "r²SCAN against HSE06": {"on_each_member's_sign": {"agree": 3, "disagree": 0}, "on_each_pair's_order": {"agree": 3, "disagree": 0}, "mean_difference": -0.0103, "mean_absolute_difference_as_percent_of_the_mean_size": 2.9, "mean_absolute_difference_in_changes_between_members_as_percent_of_their_mean_size": 4.8}, "TASK against HSE06": {"on_each_member's_sign": {"agree": 3, "disagree": 0}, "on_each_pair's_order": {"agree": 3, "disagree": 0}, "mean_difference": 0.0387, "mean_absolute_difference_as_percent_of_the_mean_size": 10.8, "mean_absolute_difference_in_changes_between_members_as_percent_of_their_mean_size": 8.3}, "LAK against HSE06": {"on_each_member's_sign": {"agree": 3, "disagree": 0}, "on_each_pair's_order": {"agree": 3, "disagree": 0}, "mean_difference": -0.0103, "mean_absolute_difference_as_percent_of_the_mean_size": 2.9, "mean_absolute_difference_in_changes_between_members_as_percent_of_their_mean_size": 4.8}}}, {"quantity": "the holes' optical mass, in free electron masses", "methods_and_checks": ["Plane-wave PAW calculations in VASP 6.6.1 (our patched build) of ordered supercells with the undoped lattice, on r²SCAN's structures (with rVV10 in a layered host), with no spin–orbit coupling. Our own script unfolds their bands onto the host's. The masses missed our check against measured plasma energies: for 10 pairs of host and dopant, HSE06's median error was 32%, and the meta-GGAs' 19 to 34%. In HSE06, Mo in In₂O₃ got no mass, and counts as a miss. P in Ge was within 1%, Sn in In₂O₃ about 10% too light, C in GaAs 45% too heavy, and Nb in SrTiO₃ 65% too light. Two labs' masses for Al in ZnO themselves differ by a factor of 1.8. Between two shapes of cell, for 120 donors and acceptors in r²SCAN, the dopant's effect on the Fermi level differed by a median of 0.006 eV (2% of its depth), and for one in ten by over 0.04 eV (9%). Its effect on the mass differed by under 4% of the mass for nine in ten."], "members": [{"member": "1.56% of the P sites (6.7×10²⁰ cm⁻³)", "HSE06": 0.407, "r²SCAN": 0.407, "TASK": 0.362, "LAK": 0.414}, {"member": "3.12% of the P sites (1.3×10²¹ cm⁻³)", "HSE06": 0.419, "r²SCAN": 0.425, "TASK": 0.38, "LAK": 0.43}, {"member": "6.25% of the P sites (2.7×10²¹ cm⁻³)", "note": "In HSE06, r²SCAN, TASK and LAK its effect on the Fermi level is uncertain.", "HSE06": 0.442, "r²SCAN": 0.457, "TASK": 0.411, "LAK": 0.461}], "agreement": {"margin": 0.03, "all methods": {"on_each_member's_sign": {"agree": 3, "disagree": 0}, "on_each_pair's_order": {"agree": 1, "disagree": 0, "too_close_to_tell": 2}}, "r²SCAN against HSE06": {"on_each_member's_sign": {"agree": 3, "disagree": 0}, "on_each_pair's_order": {"agree": 1, "disagree": 0, "too_close_to_tell": 2}, "mean_difference": 0.007, "mean_absolute_difference_as_percent_of_the_mean_size": 1.7, "mean_absolute_difference_in_changes_between_members_as_percent_of_their_mean_size": null}, "TASK against HSE06": {"on_each_member's_sign": {"agree": 3, "disagree": 0}, "on_each_pair's_order": {"agree": 1, "disagree": 0, "too_close_to_tell": 2}, "mean_difference": -0.0383, "mean_absolute_difference_as_percent_of_the_mean_size": 9.1, "mean_absolute_difference_in_changes_between_members_as_percent_of_their_mean_size": null}, "LAK against HSE06": {"on_each_member's_sign": {"agree": 3, "disagree": 0}, "on_each_pair's_order": {"agree": 1, "disagree": 0, "too_close_to_tell": 2}, "mean_difference": 0.0123, "mean_absolute_difference_as_percent_of_the_mean_size": 2.9, "mean_absolute_difference_in_changes_between_members_as_percent_of_their_mean_size": null}}}, {"quantity": "the holes' optical mass over that of the undoped host's rigid bands with as many, less one, in %", "methods_and_checks": ["Plane-wave PAW calculations in VASP 6.6.1 (our patched build) of ordered supercells with the undoped lattice, on r²SCAN's structures (with rVV10 in a layered host), with no spin–orbit coupling. Our own script unfolds their bands onto the host's. Between two shapes of cell, for 120 donors and acceptors in r²SCAN, the dopant's effect on the Fermi level differed by a median of 0.006 eV (2% of its depth), and for one in ten by over 0.04 eV (9%). Its effect on the mass differed by under 4% of the mass for nine in ten."], "members": [{"member": "1.56% of the P sites (6.7×10²⁰ cm⁻³)", "HSE06": 4.0, "r²SCAN": 5.0, "TASK": 4.0, "LAK": 5.0}, {"member": "3.12% of the P sites (1.3×10²¹ cm⁻³)", "HSE06": 2.0, "r²SCAN": 3.0, "TASK": 3.0, "LAK": 4.0}, {"member": "6.25% of the P sites (2.7×10²¹ cm⁻³)", "note": "In HSE06, r²SCAN, TASK and LAK its effect on the Fermi level is uncertain.", "HSE06": 1.0, "r²SCAN": 3.0, "TASK": 3.0, "LAK": 3.0}], "agreement": {"margin": 8.0, "all methods": {"on_each_member's_sign": {"agree": 0, "disagree": 0, "too_close_to_tell": 3}, "on_each_pair's_order": {"agree": 0, "disagree": 0, "too_close_to_tell": 3}}, "r²SCAN against HSE06": {"on_each_member's_sign": {"agree": 0, "disagree": 0, "too_close_to_tell": 3}, "on_each_pair's_order": {"agree": 0, "disagree": 0, "too_close_to_tell": 3}, "mean_difference": 1.33, "mean_absolute_difference_as_percent_of_the_mean_size": null, "mean_absolute_difference_in_changes_between_members_as_percent_of_their_mean_size": null}, "TASK against HSE06": {"on_each_member's_sign": {"agree": 0, "disagree": 0, "too_close_to_tell": 3}, "on_each_pair's_order": {"agree": 0, "disagree": 0, "too_close_to_tell": 3}, "mean_difference": 1.0, "mean_absolute_difference_as_percent_of_the_mean_size": null, "mean_absolute_difference_in_changes_between_members_as_percent_of_their_mean_size": null}, "LAK against HSE06": {"on_each_member's_sign": {"agree": 0, "disagree": 0, "too_close_to_tell": 3}, "on_each_pair's_order": {"agree": 0, "disagree": 0, "too_close_to_tell": 3}, "mean_difference": 1.67, "mean_absolute_difference_as_percent_of_the_mean_size": null, "mean_absolute_difference_in_changes_between_members_as_percent_of_their_mean_size": null}}}, {"quantity": "the lattice's mean linear strain over the dopants' density, in Å³", "methods_and_checks": ["r²SCAN in VASP 6.6.1 (our patched build): the stress of an ordered supercell, relaxed at the undoped lattice, over the host's stiffness. Against measured lattices, for 17 dopants in Si, Ge, diamond, GaAs, GaSb and two oxides, the median error in the strain over the dopants' density was 0.25 Å³, or 9%, with every sign right, which passed our check. In those oxides, Nb's in SrTiO₃ was 1% too large, and Sn's in In₂O₃ 37% too small. It has no layered host."], "members": [{"member": "1.56% of the P sites (6.7×10²⁰ cm⁻³)", "r²SCAN": 0.52}, {"member": "3.12% of the P sites (1.3×10²¹ cm⁻³)", "r²SCAN": 0.52}, {"member": "6.25% of the P sites (2.7×10²¹ cm⁻³)", "note": "In HSE06, r²SCAN, TASK and LAK its effect on the Fermi level is uncertain.", "r²SCAN": 0.54}]}]}